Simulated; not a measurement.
{"formula": "VMoNi4", "space_group": "C2/m", "property": "Bader charges", "method": {"name": "r²SCAN, with Bader's analysis of the density", "program": "our DFT code", "known_error": "In our tests on over 100 crystals, our DFT code's and VASP's mean charges of an element differed by 0.01 e in the median, and by about 0.3 e at most, in perchlorates, where our DFT code's match a calculation with all the electrons."}, "notes": ["A Bader charge is not an oxidation state: in a salt it's usually smaller, and in an alloy it also counts how the atoms share the space.", "Our own script averages the atoms' charges, and gives any maximum of the density on a bond between two like atoms of a non-metal or metalloid to those atoms.", "Electrons between the atoms, as in an electride, count as an atom's unless the density has a maximum there."], "structure": {"cell": {"a": 7.995, "b": 3.605, "c": 5.076, "beta": 108.6}, "sites": [["V", "2a", 0, 0, 0], ["Mo", "2c", 0, 0, 0.5], ["Ni", "4i", 0.3297, 0, 0.1625], ["Ni", "4i", 0.3321, 0, 0.6688]], "relaxed_in": "r²SCAN", "starting_structure": "a calculated one from the Alexandria database"}, "values": {"mean_charges_e": {"V": 1.05, "Mo": 0.52, "Ni": -0.39}, "mean_basin_volumes_Å3": {"V": 9.4, "Mo": 13.5, "Ni": 11.6}}, "ground_state": {"method": "r²SCAN", "program": "our DFT code", "energy_above_hull_meV_per_atom": 21, "magnetic_order": "none"}, "run_times": {"this_property": ["Our DFT code, r²SCAN single point with Bader charges (6 atoms, 1,280 k-points): 48 s on 4 vCPUs (AMD EPYC)."]}}